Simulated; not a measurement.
{"formula": "BaWO4", "space_group": "I4_1/a", "property": "the electronic and static permittivities, Born charges and optical vibrations at Γ", "method": {"name": "the dielectric response, starting from the crystal as relaxed in r²SCAN+D4", "program": "our DFT code", "run_in": "r²SCAN+D4", "as_run": ["Our DFT code calculated the response to a field by perturbation theory in r²SCAN, and the vibrations at Γ from displacements in r²SCAN+D4, for the relaxed crystal."], "by_quantity": ["birefringence: r²SCAN, of the electrons alone, at long wavelengths; in size", "electronic permittivity: r²SCAN", "refractive index: r²SCAN, of the electrons alone, at long wavelengths"], "in_general": "Perturbation theory gives the electronic permittivity and, except in most magnets, the Born charges. Where it can't take the ground state's functional, another stands in. Harmonic vibrations give the ions' part. Against measurements, r²SCAN's electronic permittivity was typically 5% off (HSE06's 2%), at worst 31% high or 66% low, and the top frequency 3%. Across 120 crystals, r²SCAN's static permittivity was typically 4% off below 20, and 21% above. Our DFT code gives the electrons' response and force constants. A repeat uses VASP. Our own scripts take slopes where runs give only forces or Berry phases, impose symmetry and sum rules, find the modes, and apply Gonze and Lee's formulas."}, "notes": ["Our DFT code calculated the response to a field by perturbation theory in r²SCAN, and the vibrations at Γ from displacements in r²SCAN+D4, for the relaxed crystal."], "structure": {"origin_choice": 2, "cell": {"a": 5.626, "c": 12.627}, "sites": [["Ba", "4a", 0, 0.25, 0.125], ["W", "4b", 0, 0.25, 0.625], ["O", "16f", 0.1263, 0.0195, 0.7039]], "relaxed_in": "r²SCAN+D4", "starting_structure": "a calculated one from the Materials Project"}, "values": {"electronic_permittivity": "3.29 (in r²SCAN)", "static_permittivity": 8.6, "refractive_index": "1.815 (in r²SCAN)", "birefringence": "0.0 (in r²SCAN)", "lowest_optical_vibration_at_Γ_in_cm⁻¹": 62, "highest_vibration_at_Γ_without_the_longitudinal_shift_in_cm⁻¹": 940, "highest_vibration_at_Γ_with_the_longitudinal_shift_in_cm⁻¹": 940}, "notes_on_the_results": {"notes": ["Electronic permittivity ε∞, with the ions held: 3.29 in the plane of a and b and 3.29 along c, with a mean of 3.29. Well below the gap and above the vibrations, the mean gives a refractive index of 1.815, and the birefringence is 0.000.", "Born charges in e, as means over directions: Ba +3.00, W +4.05, O −1.76 (principal values −3.23, −1.16 and −0.90).", "Static permittivity, with the ions free and the cell held: 9.16 in the plane of a and b and 7.48 along c, with a mean of 8.60. Of the 5.31 that the ions add to the mean, 2.49 comes from the vibration at 103 cm⁻¹ (kinetic energy 55% O and 36% Ba), 0.80 from that at 119 cm⁻¹ (63% Ba and 31% W) and 0.56 from that at 137 cm⁻¹ (52% O, 28% Ba and 19% W). The polar vibrations' mean frequency, weighted by what each adds and taken over inverse squares, is 127 cm⁻¹.", "Optical vibrations at Γ, without the longitudinal shift, run from 62 to 940 cm⁻¹, and number 33. The lowest one's kinetic energy is 73% W, 15% O and 12% Ba, and the highest one's 100% O. With the field that a long polar wave brings, the polar vibrations reach 904 cm⁻¹ at most, so the highest frequency is still the 940 of one that isn't polar."]}, "run_times": {"this_calculation": ["Our DFT code, r²SCAN+D4 finite-difference Γ-point phonons with their ground state (12 atoms, 4×4×4 k-mesh): 3.7 min on 16 vCPUs (Intel Xeon).", "Our DFT code, r²SCAN DFPT permittivity and Born charges with their ground state (12 atoms, 4×4×4 k-mesh): 2.4 min on 16 vCPUs (Intel Xeon).", "Together these used 98 vCPU-minutes."]}}